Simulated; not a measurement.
{"formula": "Ba3LaRh2O9", "space_group": "P-3m1", "property": "magnetocrystalline anisotropy and orbital moments", "method": {"name": "r²SCAN with spin–orbit coupling, by second variation with a local stand-in for r²SCAN's exchange–correlation kernel in the spins' response", "program": "dft", "known_error": "On 20 ferromagnetic metals in our tests, given their measured structures and orders, it had the measured easy direction for 15 and the anisotropy constant within a factor of two for 10, but another order can reverse its sign."}, "notes": ["These values belong to the calculated collinear order, which may well not be the real one, and another order would have others.", "The finest k-mesh has 1,920 points, with 126 empty bands and a smearing of 0.1 eV.", "An element's sites are numbered as they come in the structure.", "The remaining notes are on the crystal's structure and ground state.", "Without a U, r²SCAN can turn an insulating oxide or halide with moments into a metal.", "r²SCAN can give a metal moments that are too large, or that the real one lacks, and can choose the wrong order."], "caution": "The crystal's structure or ground state is in some doubt; see the notes after the results.", "values": {"anisotropy_constant_MJ_per_m3": null}, "structure": {"cell": {"a": 5.872, "c": 7.363}, "sites": [["Ba", "1a", 0, 0, 0], ["Ba", "2d", "1/3", "2/3", 0.31], ["La", "1b", 0, 0, 0.5], ["Rh", "2d", "1/3", "2/3", 0.8473], ["O", "3e", 0.5, 0, 0], ["O", "6i", 0.1801, 0.8199, 0.6921]], "relaxed_in": "r²SCAN", "starting_structure": "a calculated one from the Alexandria database"}, "ground_state": {"method": "r²SCAN", "program": "dft", "energy_above_hull_meV_per_atom": 8, "magnetic_order": "ferromagnetic"}, "notes_on_the_results": {"notes": ["None of the figures below is given as a value, since it is an oxide or a halide that comes out as a metal, which is often false and then spoils the anisotropy.", "Spin–orbit coupling is added to the collinear state by second variation. In r²SCAN the spin moments within atomic spheres are Rh 0.73, O1 0.22, O2 0.07 μB. The net spin moment gives μ₀M = 0.16 T.", "The easy axis comes out as c. Spins at right angles to it, along a, cost 0.216 meV per magnetic atom more, so K = 0.315 MJ/m³, to within about 0.053 from the k-points and their smearing.", "Orbital moments within atomic spheres, in second variation, with the spins along c and then along a, and positive where parallel to the atom's spin: Rh 0.065 and 0.061; O1 0.010 and 0.011; O2 0.005 and 0.004 μB.", "The remaining notes are on the crystal's structure and ground state.", "The Rh ions lie on a symmetry axis and, by a rough count from the net moment, may have their d level partly filled. Uniform strains that split it led to no clearly lower state, but no run started from a Jahn–Teller distortion that alternates from ion to ion. So r²SCAN could have missed a gap that needs such a distortion, or an order of the orbitals or charges.", "The ground state leaves out spin–orbit coupling, which is strong on Rh, and can change or remove the moments, and with them the order and any gap."]}, "run_times": {"this_property": ["r²SCAN single point with force-theorem magnetic anisotropy, 2 runs (15 atoms, 240 k-points, spin-polarised): 44 s and 1.9 min (1,920-point k-mesh for the non-self-consistent bands) on 16 vCPUs (AMD EPYC).", "pymatgen, Ewald sums of magnetic dipoles: 1 s on 4 vCPUs (AMD EPYC).", "Together these used 43 vCPU-minutes."]}}